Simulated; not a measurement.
{"formula": "SrS", "space_group": "Fm-3m", "property": "the gap in a hybrid whose exact exchange follows the crystal's screening at every distance", "method": {"name": "a range-separated dielectric-dependent hybrid, starting from the crystal as relaxed in r²SCAN+rVV10", "program": "dft", "run_in": "DD-RSH-CAM with spin–orbit coupling", "in_general": "DD-RSH-CAM (Chen et al., 2018, Phys. Rev. Materials 2, 073803) has full exact exchange at short range, and at long range a share 1/ε∞, by r²SCAN. Elements beyond Ni bring spin–orbit coupling, except beside some lanthanides. Zero-point motion is omitted. On 37 semiconductors without O or Cu, at measured cells, its mean error was 0.16 eV, and plain HSE06's 0.22. Many oxides' gaps are 0.5 to 1 eV too wide. The DFT code gives the permittivity, the screening and the levels. Our own scripts fit the range, and find the band edges, taking levels between the k-mesh's points from a like hybrid of shorter range."}, "notes": ["The share at long range is the inverse of the electronic permittivity, which by perturbation theory in r²SCAN is 4.29."], "values": {"band_gap_by_DD-RSH-CAM_in_eV": 4.23, "excess_of_the_least_direct_gap_over_the_band_gap_by_DD-RSH-CAM_in_eV": 0.53, "electronic_permittivity_by_r²SCAN": 4.29, "inverse_range_of_the_screening_in_Å⁻¹": 1.25}, "structure": {"cell": {"a": 6.017}, "sites": [["Sr", "4a", 0, 0, 0], ["S", "4b", 0.5, 0.5, 0.5]], "relaxed_in": "r²SCAN+rVV10", "starting_structure": "a measured one from the Crystallography Open Database"}, "notes_on_the_results": {"notes": ["The DFT code calculated the crystal as relaxed in r²SCAN+rVV10, with no atom moved, and made its orbitals self-consistent in the dielectric-dependent hybrid DD-RSH-CAM. Here its share of exact exchange falls from 100% at short range to 23.3% at long range, and the rest is PBE's. The share is half way down when two electrons are 0.38 Å apart.", "The inverse range, μ = 1.25 Å⁻¹, is fitted to the screening, as calculated at 258 wavevectors in the random-phase approximation on r²SCAN's bands.", "Band gap in DD-RSH-CAM, with spin–orbit coupling: 4.23 eV, indirect, from Γ to X. The least direct gap is 4.76 eV, at X. Without the coupling the band gap is 4.27 eV."]}, "run_times": {"this_calculation": ["r²SCAN DFPT permittivity and Born charges with their ground state (2 atoms, 6×6×6 k-mesh, 6×6×6 k-mesh for the field's response in a reduced basis): 9 s on 4 vCPUs (Intel Xeon).", "RPA@r²SCAN dielectric matrix at one q-point with its ground state (2 atoms, 2×2×2 k-mesh, 489 empty bands, 150 eV screening cutoff): 2 s on 4 vCPUs (Intel Xeon).", "DD-RSH-CAM single point (2 atoms, 6×6×6 k-mesh): 12 s on 16 vCPUs (Intel Xeon).", "r²SCAN+SOC single point with band energies (2 atoms, 5×5×5 k-mesh, with a search for the band edges over many further k-points): 4 s on 4 vCPUs (Intel Xeon).", "DD-RSH-CAM+SOC single point (2 atoms, 6×6×6 k-mesh): 34 s on 16 vCPUs (Intel Xeon).", "Together these used 13 vCPU-minutes."]}}